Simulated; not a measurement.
{"formula": "Sr3BN3", "space_group": "P4/mmm", "property": "point defect", "of": {"defect": "S on N's site", "site": ["N", "1c", 0.5, 0.5, 0]}, "method": {"name": "r²SCAN supercell at one k-point, searched from several starting structures in PBEsol, relaxed in VASP, given its energies by single points in our DFT code, corrected for its size, and set against HSE06's band edges", "program": "VASP 6.6.1 for the supercells' structures, with our DFT code for their energies, our DFT code for the band edges and the permittivity, and pydefect 0.10.1 for the correction", "known_error": "Twenty donors' levels were 0.15 eV from measured ones on average, but the seven deeper than 0.1 eV were 0.4 off and the worst 1.4; formation energies were 0.5 eV off for Schottky and Frenkel pairs, nearly all in halides, and a like calculation of neutral oxygen vacancies was 0.8 eV off. All those tests but the oxygen vacancies' had VASP's energies for the supercells, and not our DFT code's. The cells weren't relaxed again in our DFT code, which would usually change the energies only slightly."}, "notes": ["Charges from +1 to −1 were calculated, in a supercell of 56 atoms whose images lie 10.8 Å apart. There, at one mean-value k-point, away from Γ, VASP relaxed eleven defect structures with PBEsol, and then, with r²SCAN, the best at each charge that the defect held. A relaxation stops, often at its first step in the second functional, once it is predicted to gain under 4 meV more in the first or 8 meV in the second, and that gain is counted. One that runs out of steps may have up to 50 meV left. The size correction (after Kumagai and Oba) uses a static permittivity of 17 to 21 by axis. Of two sites it is on the one that is lowest at a charge of +1, by 3.19 eV in PBEsol. Its other charges were started only there, and on another site its levels may differ.", "N₂ is taken as no richer than at 1000 K and 1 bar, and all else is at 0 K.", "Only the nearest neighbours are listed, so longer bonds may be left out."], "caution": "Some of these results are doubtful; see the notes after them.", "values": {"host_band_gap_eV": 1.33, "stable_charges": [1, 0], "further_charges_may_be_stable": true, "transition_levels": [{"charges": "+1/0", "above_valence_band_eV": 1.31, "below_conduction_band_eV": 0.01, "kind": "shallow donor"}], "formation_energy_with_fermi_level_at_valence_band_top_eV": {"+1": 0.05, "0": 1.37}, "formation_energy_with_fermi_level_in_mid_gap_eV": 0.72, "growth_for_these_energies": {"favours_the_defect": "most", "chemical_potentials_from_elements_at_0_K_eV": {"S": -4.77, "N": -1.73}, "in_equilibrium_with": ["solid Sr₂N from the Materials Project", "solid Sr₃B₂N₄ from OQMD", "solid SrS from the Materials Project"]}}, "structure": {"cell": {"a": 3.825, "c": 8.395}, "sites": [["Sr", "1a", 0, 0, 0], ["Sr", "2h", 0.5, 0.5, 0.2858], ["B", "1b", 0, 0, 0.5], ["N", "1c", 0.5, 0.5, 0], ["N", "2g", 0, 0, 0.3392]], "relaxed_in": "r²SCAN", "starting_structure": "a calculated one from the Open Quantum Materials Database"}, "ground_state": {"method": "r²SCAN", "program": "our DFT code", "energy_above_hull_meV_per_atom": 0, "magnetic_order": "none"}, "notes_on_the_results": {"notes": ["Aligned by the mean electrostatic potential, HSE06's valence-band top lies 0.42 eV below r²SCAN's, and its conduction-band bottom 0.02 eV above r²SCAN's, whose gap is 0.89 eV with the supercell's settings. Unless it is said below, a deep level stays put while those edges move, so its depth changes by that edge's shift.", "The formation energies and levels are from single points in our DFT code with r²SCAN, at the same k-point, on the structures that VASP relaxed: the perfect cell's and the defect's at a charge of +1. The elements' energies are our DFT code's too, as the chemical potentials are. The structures, the spins, the orbitals that decide which states count and the band masses are VASP's. So are r²SCAN's own gap and band edges above.", "The level (+1/0) is shallow: no deeper state of its electron was found by a search that began in PBEsol, and a hydrogen-like model with a calculated band mass of 0.33 free-electron masses binds it by roughly 0.012 eV.", "At a charge of +1, it has 6 Sr at 2.73 to 2.87 Å, where N had 6 Sr at 2.40 to 2.70 Å.", "At a charge of −1 the extra electrons spread widely from each of the search's usual starting structures that settled in PBEsol, whose conduction band lies too low. So four distorted starting structures were relaxed again at a k-point where that band lies 0.32 eV higher. None gave a settled structure with those electrons localised in the gap. A DX centre isn't ruled out.", "The remaining notes are on the crystal's structure and ground state.", "At its size, the gap in r²SCAN is typically 20 to 40% too narrow, by our tests, and can be under half the real one."]}, "run_times": {"this_property": ["Our DFT code, r²SCAN single point (7 atoms, 72 k-points): 6 s on 4 vCPUs (Intel Xeon).", "Our DFT code, HSE06 single point (7 atoms, 128 k-points): 18 s on 16 vCPUs (Intel Xeon).", "Our DFT code, r²SCAN single point with band energies (7 atoms, 144 k-points, bands at 4 k-points): 8 s on 4 vCPUs (Intel Xeon).", "Our DFT code, r²SCAN DFPT Γ-point phonons, permittivity and Born charges with their ground state (7 atoms, 192 k-points, 605-point k-mesh for the density and further k-points of its own for the field's response): 23 s on 16 vCPUs (AMD EPYC).", "pydefect, finite-size charge corrections, 10 runs: 2 to 3 s each on 4 vCPUs, summing to 21 s.", "Our DFT code, r²SCAN single point, 2 runs (56 atoms, 1 k-point): 25 s (charged cell) and 44 s on 4 vCPUs (Intel Xeon).", "Its runs, timed or not, include those on the perfect crystal, and any on an element, but not those behind its hull of competing phases."]}}